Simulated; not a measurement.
{"formula": "SnO2", "crystal": "SnO2", "space_group": "P4_2/mnm", "property": "how much a point defect lowers the lattice thermal conductivity", "of": {"defect": "P on Sn's site", "site": "2a (0, 0, 0)", "charge": 1, "unpaired_electrons": 0, "guest's_distance_from_that_site_in_r²SCAN_Å": 0.0, "masses_amu": {"P": 31.0, "Sn": 118.7}, "1e20_per_cm3_as_percent_of_the_atoms": 0.12}, "series": ["Defects on Sn's site in SnO2, at a charge of +1, as scatterers of heat", "P on Sn's site in SnO2, at each charge, as a scatterer of heat", "P on Sn's site in different crystals, at a charge of +1, as a scatterer of heat"], "method": {"programs": "VASP 6.6.1 for the forces, phono3py 4.13 for three-phonon scattering and the Boltzmann equation, FourPhonon 1.3 for four-phonon scattering, and our own scripts for the sum over the three lowest branches, isotope scattering (by Tamura's formula), relaxations, force constants and T-matrix", "steps": ["The defect's spin and starting structure were taken from a separate search of ours in VASP, among several structures. By that search's energies in r²SCAN, set against HSE06's band edges, this is its stable charge for Fermi levels from 0 to 2.83 eV above the valence-band top, in a gap of 2.85 eV.", "It was relaxed in r²SCAN in supercells of 72 and 192 sites, and from r²SCAN's structure in HSE06 and in PBEsol in 72, each at that method's own lattice constants, in a uniform background charge. Its distances and stretching constants are given for the large supercell in r²SCAN, and for the small one in the other two.", "In each of those, force constants were calculated for the guest and its first neighbours, and for any far-moved or spin-bearing atoms and their neighbours, by moves of ±0.02 Å, with symmetry used for equivalent atoms. In r²SCAN's small supercell that was done for the nearest 9 atoms, out to about the second neighbours, and every method takes the outer ones' part from there. HSE06 and PBEsol take the change from the small supercell to the large one from r²SCAN. Further out, to about 9 Å, the change in the force constants comes from the defect's strain and the pure crystal's third-order constants.", "Each phonon's rate of scattering is the T-matrix's, which holds to all orders for one defect in an endless crystal (after Mingo and others, 2010). It's averaged over the defect's orientations, multiplied by the concentration, and added to the phonon's other rates. A rate that is given for a frequency is a weighted mean over the phonons within about 12% of it, each scaled to it as the fourth power (or within about 20% and as the square, for the pure crystal's). So near a sharp resonance it can be far from the rate at that very frequency. Mass and bonds interfere, so their separate parts don't add up to the whole. A resonance here is a frequency at which one scattering channel's phase shift rises through an odd multiple of π/2, where that channel scatters as strongly as it can. It may be sharp or very broad, and is counted only if the shift goes on by at least 0.1π before it falls back. The shifts are found with the crystal's spectrum smoothed over about 0.2% of its highest frequency, so a resonance that needs a sharper feature of that spectrum, such as a flat band's edge, isn't counted. In 200 tests on coarser grids of frequencies and wavevectors, 96% gave the same result within 3%. In the others the lowest resonance moved by up to 60%, or was found on only one grid.", "The pure crystal was relaxed in each method, at 0 K and with no thermal expansion. HSE06's was relaxed in r²SCAN with the hybrid's change in the forces and stress added, as found in a supercell of 72 atoms.", "Its harmonic force constants come from moving each atom by ±0.02 Å, in r²SCAN in a supercell of 192 atoms. HSE06's and PBEsol's are those, plus the method's own difference from r²SCAN in 72 atoms. Each supercell has one k-point, away from Γ, and a cutoff of 420 eV. The dipoles' long-range part has VASP's Born charges in PBEsol, and the electronic permittivity in r²SCAN from our DFT code. It's multiplied by 1.06 in HSE06 and 0.89 in PBEsol, as fitted to their distant force constants.", "Its third- and fourth-order constants were fitted to the forces in small, randomly shaken supercells, in r²SCAN and in PBEsol. HSE06 has no fit of its own. It takes r²SCAN's, with the third order multiplied by 1.00, the ratio of the two methods' cubic forces in one shaken supercell.", "The conductivity is the lattice's alone, with three-phonon, four-phonon and natural isotope scattering, and is a mean over directions unless one is named. Relaxation times were summed over a mesh of 7,225 wavevectors, except in the three lowest branches, which our own script summed over 6,000 distinct ones that crowd towards Γ. There the three- and four-phonon rates are interpolated, with the three-phonon ones near Γ calculated on meshes two and four times as fine. For longer waves than were calculated, both are taken to fall as the square of the frequency. What the full solution of the Boltzmann equation adds to the relaxation times' result was taken from a mesh of 1,053 wavevectors, and the tunnelling between branches was added."], "known_error": "This method missed our pass mark against measurements at 300 K. For 11 impurities that give few free carriers, r²SCAN's added thermal resistivity is typically off by a factor of 1.6, either way, where the mark was 1.5. The worst three are off by 2.5 to 3, and the conductivity itself typically by 22%. Of 21 pairs of their samples that differ clearly, 15 are in the right order. A twelfth impurity gave no result. No oxide is in that check. It's much worse for dopants that give free carriers. For five in Si, 3C-SiC and GaN, the measured added resistivity is typically four times r²SCAN's, and can be far more, probably because the carriers' own scattering is left out. So these values aren't those of a crystal with that many free carriers. The change in the force constants is cut off beyond the nearest atoms, in every method alike. Against r²SCAN's own forces for a frozen sound wave, on ten dopants, that put the bonds' part of the scattering off by about 10% in the middle of the acoustic band, and by a typical factor of 1.5 (2.7 at worst) at the lowest frequencies tested, either way. Against published calculations of 12 defects, r²SCAN's added resistivity is within 40% for nine. For three shallow dopants it's about two to four times smaller than theirs, which we haven't explained."}, "results": {"r²SCAN": {"mean_conductivity_at_300_K_without_free_carriers_W_per_m_K": {"pure": 47.4, "1e17 per cm³": 47.4, "1e18 per cm³": 47.2, "1e19 per cm³": 45.7, "1e20 per cm³": 36.3, "1e21 per cm³": 18.1}, "defects_per_cm3_that_lower_it_by": {"a tenth": 3.2e+19, "half": 4.8e+20}, "with_1e20_defects_per_cm3": {"fall_at_300_K_percent": 24, "added_thermal_resistivity_at_300_K_m_K_per_kW": 6.5, "conductivity_at_300_K_with_part_of_the_scattering_W_per_m_K": {"the change of mass alone": 41.1, "the change of the bonds alone": 36.9}, "other_conductivities_W_per_m_K": {"across c, at 300 K": {"pure": 41.5, "with_defects": 32.3}, "along c, at 300 K": {"pure": 59.2, "with_defects": 44.1}, "at 200 K": {"pure": 80.8, "with_defects": 54.6}, "at 400 K": {"pure": 33.2, "with_defects": 27.2}, "at 600 K": {"pure": 20.8, "with_defects": 18.2}, "with boundaries that limit free paths to 20 nm, at 300 K": {"pure": 12.1, "with_defects": 9.94}, "with boundaries that limit free paths to 100 nm, at 300 K": {"pure": 23.9, "with_defects": 17.9}, "with boundaries that limit free paths to 1000 nm, at 300 K": {"pure": 37.8, "with_defects": 27.7}}, "below_which_half_of_the_heat_is_carried_by_relaxation_times_at_300_K": {"frequency_THz": {"pure": 3.1}, "free_path_nm": {"pure": 80}}, "mean_scattering_rates_of_phonons_at_300_K_per_ns": {"1.5 THz": {"by_the_defects": 0.95, "by_their_mass_alone": 0.4, "by_their_bonds_alone": 0.52, "in_the_pure_crystal": 15}, "2 THz": {"by_the_defects": 3.1, "by_their_mass_alone": 1.3, "by_their_bonds_alone": 1.9, "in_the_pure_crystal": 26}, "3 THz": {"by_the_defects": 31, "by_their_mass_alone": 7.1, "by_their_bonds_alone": 37, "in_the_pure_crystal": 52}, "4 THz": {"by_the_defects": 67, "by_their_mass_alone": 27, "by_their_bonds_alone": 69, "in_the_pure_crystal": 90}, "6 THz": {"by_the_defects": 100, "by_their_mass_alone": 57, "by_their_bonds_alone": 81, "in_the_pure_crystal": 170}, "8 THz": {"by_the_defects": 120, "by_their_mass_alone": 40, "by_their_bonds_alone": 120, "in_the_pure_crystal": 230}}}, "lowest_resonance": {"frequency_THz": 4.6}, "the_guest's_neighbours": [{"to": "4 O", "stretching_constant_eV_per_Å2": 1.3}, {"to": "2 O", "distance_Å": 1.82, "stretching_constant_eV_per_Å2": -2.2}], "Sn's_neighbours_in_the_pure_crystal": [{"to": "6 O", "distance_Å": 2.07, "stretching_constant_eV_per_Å2": 7.8}], "principal_stiffnesses_against_moving_that_atom_alone_eV_per_Å2": {"P": [16.1, 23.4, 28.9], "Sn in the pure crystal": [20.3, 25.1, 33.6]}}, "HSE06": {"mean_conductivity_at_300_K_without_free_carriers_W_per_m_K": {"pure": 47.9, "1e17 per cm³": 47.9, "1e18 per cm³": 47.8, "1e19 per cm³": 46.2, "1e20 per cm³": 36.5, "1e21 per cm³": 18.1}, "defects_per_cm3_that_lower_it_by": {"a tenth": 3.1e+19, "half": 4.6e+20}, "with_1e20_defects_per_cm3": {"fall_at_300_K_percent": 24, "added_thermal_resistivity_at_300_K_m_K_per_kW": 6.5, "conductivity_at_300_K_with_part_of_the_scattering_W_per_m_K": {"the change of mass alone": 41.8, "the change of the bonds alone": 37.8}, "other_conductivities_W_per_m_K": {"across c, at 300 K": {"pure": 41.7, "with_defects": 32.4}, "along c, at 300 K": {"pure": 60.4, "with_defects": 44.8}, "at 200 K": {"pure": 82.1, "with_defects": 55.0}, "at 400 K": {"pure": 33.6, "with_defects": 27.4}, "at 600 K": {"pure": 21.0, "with_defects": 18.4}, "with boundaries that limit free paths to 20 nm, at 300 K": {"pure": 12.4, "with_defects": 10.1}, "with boundaries that limit free paths to 100 nm, at 300 K": {"pure": 24.1, "with_defects": 18.0}, "with boundaries that limit free paths to 1000 nm, at 300 K": {"pure": 38.1, "with_defects": 27.9}}, "below_which_half_of_the_heat_is_carried_by_relaxation_times_at_300_K": {"frequency_THz": {"pure": 3.1}, "free_path_nm": {"pure": 83}}, "mean_scattering_rates_of_phonons_at_300_K_per_ns": {"1.5 THz": {"by_the_defects": 0.95, "by_their_mass_alone": 0.39, "by_their_bonds_alone": 0.52, "in_the_pure_crystal": 14}, "2 THz": {"by_the_defects": 3.2, "by_their_mass_alone": 1.2, "by_their_bonds_alone": 1.9, "in_the_pure_crystal": 25}, "3 THz": {"by_the_defects": 33, "by_their_mass_alone": 7.0, "by_their_bonds_alone": 31, "in_the_pure_crystal": 51}, "4 THz": {"by_the_defects": 71, "by_their_mass_alone": 26, "by_their_bonds_alone": 68, "in_the_pure_crystal": 90}, "6 THz": {"by_the_defects": 110, "by_their_mass_alone": 57, "by_their_bonds_alone": 82, "in_the_pure_crystal": 170}, "8 THz": {"by_the_defects": 120, "by_their_mass_alone": 33, "by_their_bonds_alone": 120, "in_the_pure_crystal": 220}}}, "lowest_resonance": {"frequency_THz": 4.6}, "the_guest's_neighbours": [{"to": "4 O"}, {"to": "2 O", "distance_Å": 1.8, "stretching_constant_eV_per_Å2": -1.5}], "Sn's_neighbours_in_the_pure_crystal": [{"to": "6 O", "distance_Å": 2.06, "stretching_constant_eV_per_Å2": 7.6}], "principal_stiffnesses_against_moving_that_atom_alone_eV_per_Å2": {"P": [18.2, 26.1, 32.0], "Sn in the pure crystal": [20.4, 24.5, 33.9]}}, "PBEsol": {"mean_conductivity_at_300_K_without_free_carriers_W_per_m_K": {"pure": 38.6, "1e17 per cm³": 38.6, "1e18 per cm³": 38.5, "1e19 per cm³": 37.3, "1e20 per cm³": 29.9, "1e21 per cm³": 15.3}, "defects_per_cm3_that_lower_it_by": {"a tenth": 3.4e+19, "half": 5.2e+20}, "with_1e20_defects_per_cm3": {"fall_at_300_K_percent": 23, "added_thermal_resistivity_at_300_K_m_K_per_kW": 7.5, "conductivity_at_300_K_with_part_of_the_scattering_W_per_m_K": {"the change of mass alone": 33.8, "the change of the bonds alone": 30.9}, "other_conductivities_W_per_m_K": {"across c, at 300 K": {"pure": 33.7, "with_defects": 26.7}, "along c, at 300 K": {"pure": 48.3, "with_defects": 36.5}, "at 200 K": {"pure": 65.4, "with_defects": 44.8}, "at 400 K": {"pure": 27.1, "with_defects": 22.4}, "at 600 K": {"pure": 16.9, "with_defects": 15.0}, "with boundaries that limit free paths to 20 nm, at 300 K": {"pure": 10.9, "with_defects": 9.01}, "with boundaries that limit free paths to 100 nm, at 300 K": {"pure": 20.7, "with_defects": 15.7}, "with boundaries that limit free paths to 1000 nm, at 300 K": {"pure": 31.4, "with_defects": 23.4}}, "below_which_half_of_the_heat_is_carried_by_relaxation_times_at_300_K": {"frequency_THz": {"pure": 3.0}, "free_path_nm": {"pure": 68}}, "mean_scattering_rates_of_phonons_at_300_K_per_ns": {"1.5 THz": {"by_the_defects": 1.2, "by_their_mass_alone": 0.46, "by_their_bonds_alone": 0.65, "in_the_pure_crystal": 19}, "2 THz": {"by_the_defects": 4.0, "by_their_mass_alone": 1.6, "by_their_bonds_alone": 2.5, "in_the_pure_crystal": 33}, "3 THz": {"by_the_defects": 47, "by_their_mass_alone": 10, "by_their_bonds_alone": 45, "in_the_pure_crystal": 65}, "4 THz": {"by_the_defects": 66, "by_their_mass_alone": 35, "by_their_bonds_alone": 60, "in_the_pure_crystal": 110}, "6 THz": {"by_the_defects": 100, "by_their_mass_alone": 46, "by_their_bonds_alone": 75, "in_the_pure_crystal": 170}, "8 THz": {"by_the_defects": 130, "by_their_mass_alone": 64, "by_their_bonds_alone": 120, "in_the_pure_crystal": 310}}}, "lowest_resonance": {"frequency_THz": 4.4}, "the_guest's_neighbours": [{"to": "4 O"}, {"to": "2 O", "distance_Å": 1.82, "stretching_constant_eV_per_Å2": -1.2}], "Sn's_neighbours_in_the_pure_crystal": [{"to": "6 O", "distance_Å": 2.07, "stretching_constant_eV_per_Å2": 7.3}], "principal_stiffnesses_against_moving_that_atom_alone_eV_per_Å2": {"P": [15.6, 23.0, 28.6], "Sn in the pure crystal": [18.6, 22.7, 31.2]}}}, "structure": {"host": {"cell_in_Å": {"r²SCAN": {"a": 4.765, "c": 3.207}, "HSE06": {"a": 4.756, "c": 3.194}, "PBEsol": {"a": 4.772, "c": 3.216}}, "sites_in_r²SCAN": [["Sn", "2a", 0.0, 0.0, 0.0], ["O", "4f", 0.3058, 0.3058, 0.0]], "starting_structure": "a measured one from the Crystallography Open Database"}, "the_guest's_place_in_r²SCAN_as_fractions_of_the_cell": [0.0, 0.0, 0.0], "nearby_atoms_in_r²SCAN_in_Å_from_the_guest_with_x_along_a_and_y_in_the_plane_of_a_and_b": [["P", 0.0, 0.0, 0.0], ["O", 0.83, -0.83, 1.31], ["O", -0.83, 0.83, 1.31], ["O", 0.83, -0.83, -1.31], ["O", -0.83, 0.83, -1.31], ["O", -1.28, -1.28, 0.0], ["O", 1.28, 1.28, 0.0], ["Sn", 0.0, 0.0, 3.11], ["Sn", 0.0, 0.0, -3.11]]}, "notes": {"on all the methods": ["These values are for this defect alone, spread at random, with no clusters or precipitates. The higher concentrations may be far more than the crystal can dissolve.", "A charged defect comes with free carriers or with other defects that balance its charge, and their own scattering is left out, as is any heat that carriers conduct. For a shallow dopant, the free carriers can scatter more than the dopant does.", "The charge's pull on the ions is included only within the supercell. In 16 tests in r²SCAN, carrying it on to 11 Å by Coulomb's law typically raised the added resistivity by about 10% (from −4 to +21%), so it's probably a little low here, unless other charges screen that pull. The rates at the lowest frequencies typically rose by half, and at most nearly threefold, while some others fell. In 56 more tests it moved the lowest resonance by over 10% in about a tenth, and at most by a factor of two.", "Spin–orbit coupling is left out.", "In r²SCAN, the added resistivity at 1e20 per cm³ changes by 1.9% without the finest mesh of wavevectors, by relaxation times, and by 4.5% if the second neighbours' own force constants come from the strain alone.", "The pure crystal's own force constants and scattering rates were calculated once beforehand, in 563 core-hours, which the runs below leave out.", "VASP prints its BRMIX warning once in a charged cell's first, rough run, since that starts from neutral atoms' density. That one is harmless."]}, "run_times": ["r²SCAN relaxation in VASP (72 atoms): 594 s on 16 vCPUs (AMD EPYC).", "r²SCAN force constants in VASP (72 atoms): 2,261 s on 16 vCPUs (AMD EPYC).", "the change in the force constants, and the supercell's stability, 4 runs: 1 to 2 s each on 4 vCPUs (AMD EPYC, Intel Xeon).", "r²SCAN relaxation in VASP (192 atoms): 3,569 s on 32 vCPUs (AMD EPYC).", "r²SCAN force constants in VASP, 3 runs (192 atoms): 2,854 to 4,964 s each on 32 vCPUs (AMD EPYC, Intel Xeon).", "the T-matrix, and the Boltzmann equation in phono3py, 3 runs: 245 to 343 s each on 16 vCPUs (AMD EPYC, Intel Xeon).", "the scattering's phase shifts, for any resonances, 3 runs: 60 to 72 s each on 16 vCPUs (AMD EPYC, Intel Xeon).", "HSE06 relaxation in VASP (72 atoms): 676 s on 32 vCPUs (AMD EPYC).", "HSE06 force constants in VASP, 3 runs (72 atoms): 907 to 1,788 s each on 32 vCPUs (AMD EPYC, Intel Xeon).", "PBEsol relaxation in VASP (72 atoms): 123 s on 16 vCPUs (Intel Xeon).", "PBEsol force constants in VASP (72 atoms): 492 s on 16 vCPUs (Intel Xeon)."]}